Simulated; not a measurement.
{"formula": "Sn6As2Te3Se", "space_group": "C2/m", "property": "relaxed structure and formation energy", "method": {"name": "r²SCAN+rVV10", "program": "dft"}, "notes": ["A learned potential took the relaxation's first steps, and DFT finished it. No distortion of lower symmetry was looked for, except any that an order of spins or orbitals brings, so the crystal may be unstable against one.", "The values with spin–orbit coupling rest on a further run, with no atom moved. All the others leave it out.", "The hull is built from a list of measured and predicted phases of these elements, in the same method. Most of those were relaxed by a learned potential and then loosely by DFT, which in a few left the potential's cell as it was.", "The states at the Fermi level are averaged over about 0.1 eV.", "A label such as Sn1 counts that element's sites, in the structure's order.", "Our list of phases has no other structure of this formula, so none was compared."], "structure": {"cell": {"a": 18.783, "b": 4.262, "c": 8.569, "beta": 104.05}, "sites": [["Sn", "4i", 0.1662, 0, 0.6018], ["Sn", "4i", 0.1737, 0, 0.0662], ["Sn", "4i", 0.4918, 0, 0.2559], ["As", "4i", 0.3333, 0, 0.1655], ["Te", "2a", 0, 0, 0], ["Te", "4i", 0.3338, 0, 0.6655], ["Se", "2c", 0, 0, 0.5]], "relaxed_in": "r²SCAN+rVV10", "before_relaxation": {"source": "a calculated one from the Alexandria database", "space_group": "C2/m", "cell": {"a": 19.065, "b": 4.296, "c": 8.677, "beta": 103.83}, "sites": [["Sn", "4i", 0.1665, 0, 0.6008], ["Sn", "4i", 0.1743, 0, 0.0656], ["Sn", "4i", 0.4916, 0, 0.256], ["As", "4i", 0.3331, 0, 0.1652], ["Te", "2a", 0, 0, 0], ["Te", "4i", 0.3341, 0, 0.6668], ["Se", "2c", 0, 0, 0.5]]}}, "values": {"formation_energy_eV_per_atom": -0.212, "energy_above_hull_meV_per_atom": 41, "cohesive_energy_eV_per_atom": 3.31, "band_gap_eV": 0.0, "states_at_fermi_level_per_eV_per_atom": 0.43, "unenhanced_sommerfeld_coefficient_mJ_per_K2_per_mol_of_atoms": 1.01, "density_g_per_cm3": 6.61, "volume_Å3_per_atom": 27.73, "magnetic_order": "none", "formation_energy_with_spin_orbit_eV_per_atom": -0.203, "band_gap_with_spin_orbit_eV": 0.0, "states_at_fermi_level_with_spin_orbit_per_eV_per_atom": 0.43, "dimensions_of_bonding": 3, "is_polar": false, "nearest_neighbours_Å": {"Sn–As": 2.89, "Sn–Se": 2.96, "Sn–Te": 3.06}, "neighbours": {"Sn1": "2 As at 2.92 Å, 1 Se at 3.03 Å and 3 Te (1 at 3.06 and 2 at 3.13 Å) [SnAs₂SeTe₃ octahedron, angles 86 to 94°]", "Sn2": "3 As (2 at 2.89 and 1 at 2.91 Å) and 3 Te (2 at 3.16 and 1 at 3.17 Å) [SnAs₃Te₃ octahedron, angles 85 to 95°]", "Sn3": "1 As at 2.89 Å, 2 Se at 2.96 Å and 3 Te (2 at 3.09 and 1 at 3.18 Å) [SnAsSe₂Te₃ octahedron, angles 86 to 94°]", "As": "6 Sn (3 at 2.89, 1 at 2.91 and 2 at 2.92 Å)", "Te1 and Te2": "6 Sn at 3.06 to 3.18 Å", "Se": "6 Sn (4 at 2.96 and 2 at 3.03 Å)"}, "shortest_distances_of_other_pairs_Å": {"Sn–Sn": 3.95}, "lowest_mixture_of_other_formulas": [{"formula": "SnTe", "space_group": "Fm-3m", "share_of_atoms": 0.5, "formation_energy_eV_per_atom": -0.283, "structure_is_from": "the Materials Project"}, {"formula": "SnAs", "space_group": "I4mm", "share_of_atoms": 0.333, "formation_energy_eV_per_atom": -0.094, "structure_is_by_analogy": true}, {"formula": "SnSe", "space_group": "Pnma", "share_of_atoms": 0.167, "formation_energy_eV_per_atom": -0.478, "structure_is_from": "the Materials Project"}], "energy_above_that_mixture_meV_per_atom": 41}, "notes_on_the_results": {"notes": ["Through its 2 As, 3 Te and 1 Se, Sn1 shares edges with 12 Sn, and corners with 6 Sn (Sn–As/Se/Te–Sn 177 to 180°). Through its 3 As and 3 Te, Sn2 shares edges with 12 Sn, and corners with 6 Sn (Sn–As/Te–Sn 177 to 180°). Through its 1 As, 3 Te and 2 Se, Sn3 shares edges with 12 Sn, and corners with 6 Sn (Sn–As/Se/Te–Sn 178 to 180°).", "The formation energy is relative to grey Sn, grey As, trigonal Te and trigonal Se.", "No lower state came from starting with parallel or opposed spins."], "on_the_method": {"known_error": "On compounds with a large volume per atom in our tests, it missed measured formation enthalpies by 0.06 eV per atom and volumes by 1.7% on average. Its competing phases and elements may have used any of our builds. Put on one zero, their energies agreed within 0.13 meV per atom in nine of ten, but about one magnetic run in fifty ended in another state."}}, "run_times": {"relaxation_and_ground_state": ["The learned potential PET-MAD, first guess at the structure, which DFT may not use (12 atoms): 13 s on 4 vCPUs (AMD EPYC).", "r²SCAN+rVV10 single point (12 atoms, 36 k-points, spin-polarised): 27 s on 4 vCPUs (Intel Xeon).", "r²SCAN+rVV10 single point, 12 runs: from 4 s (12 atoms, 108 k-points, light settings) to 38 s (24 atoms, 60 k-points, spin-polarised, light settings) on 16 vCPUs, summing to 3.8 min.", "r²SCAN+rVV10 relaxation, 2 runs (12 atoms, 6 steps): 13 s (135 k-points) and 49 s (288 k-points) on 16 vCPUs.", "r²SCAN+rVV10 single point with band energies (12 atoms, 135 k-points, bands at 204 k-points): 22 s on 16 vCPUs (Intel Xeon).", "r²SCAN+rVV10 single point with density of states (12 atoms, 80 k-points, 640-point k-mesh for the density of states): 9 s on 16 vCPUs (AMD EPYC).", "r²SCAN+rVV10+SOC single point with density of states (12 atoms, 80 k-points, 640-point k-mesh for the density of states): 42 s on 16 vCPUs (AMD EPYC).", "Together these used 99 vCPU-minutes."]}}